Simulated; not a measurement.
{"formula": "CsRbTl2Cl4", "space_group": "P2/m", "property": "refractive index and optical absorption", "method": {"name": "r²SCAN+rVV10 by independent particles, moved to HSE06's gap, without excitons, local fields, phonons or spin–orbit coupling", "program": "dft", "known_error": "In our tests on 54 crystals with direct gaps over 1.2 eV, it missed the refractive index measured below the gap by 3% on average, while Abbe numbers were about a quarter too high, and absorption near the edge was often only half the measured."}, "notes": ["If p, d or f levels of Tl form a band edge, spin–orbit coupling mixes them, which can brighten a weak or forbidden transition, though not one that parity forbids, and can shrink the spread between polarisations.", "The onsets share the error of HSE06's gap. In our tests on ten halides of Tl or Pb, HSE06 without spin–orbit coupling missed the measured gap by 0.3 eV on average, either way.", "In our tests on five halides of Tl or Pb, HSE06's gap with the coupling was 0.4 to 1.0 eV narrower than the measured one.", "Coordinates of k are in the reciprocal axes of the conventional cell.", "The remaining notes are on the crystal's structure and ground state.", "Without spin–orbit coupling, the gap in r²SCAN+rVV10 of a halide of Tl or Pb is typically about 10% too narrow.", "With spin–orbit coupling a gap in r²SCAN+rVV10 is usually too narrow, so it needn't be nearer the real one than the gap without."], "caution": "Some of these results are doubtful; see the notes after them.", "values": {"refractive_index_at_long_wavelengths": 1.79, "electronic_permittivity": 3.21, "refractive_index_at_589_nm": 1.83, "refractive_index_at_589_nm_by_polarisation": {"perpendicular to the bc plane": 1.83, "along b": 1.84, "along c": 1.84}, "birefringence_at_long_wavelengths": 0.01, "birefringence_at_589_nm": 0.011, "abbe_number": 27, "onset_of_direct_absorption_at_1_per_μm_eV": 4.79, "onset_above_band_gap_eV": 0.53, "onset_of_direct_absorption_at_10_per_μm_eV": 5.32, "direct_absorption_at_589_nm_per_μm": 0, "efficiency_of_an_ideal_solar_cell_0.5_μm_thick_by_direct_absorption_percent": 0.0}, "structure": {"cell": {"a": 7.98, "b": 4.64, "c": 8.059, "beta": 109.58}, "sites": [["Cs", "1a", 0, 0, 0], ["Rb", "1f", 0, 0.5, 0.5], ["Tl", "1e", 0.5, 0.5, 0], ["Tl", "1g", 0.5, 0, 0.5], ["Cl", "2m", 0.2604, 0, 0.7464], ["Cl", "2n", 0.2664, 0.5, 0.2627]], "relaxed_in": "r²SCAN+rVV10", "starting_structure": "a calculated one from the Alexandria database"}, "ground_state": {"method": "r²SCAN+rVV10", "program": "dft", "energy_above_hull_meV_per_atom": 40, "magnetic_order": "none"}, "notes_on_the_results": {"notes": ["Every transition is moved up by 0.64 eV, which makes the least direct gap 4.38 eV, as in HSE06. The band gap in HSE06 is 4.26 eV, and without phonons nothing is absorbed between the two.", "The transition across r²SCAN+rVV10's least direct gap, at the zone-boundary point k = (0.5, 0, 0), is weak: its Kane energy 2|p|²/m is 0.35 eV, as a mean over polarisations. The first transition at that point whose mean Kane energy is 1 eV or more lies 0.36 eV higher.", "Direct absorption that is under 1 per μm, but can still matter in a thick piece, begins at the least direct gap of 4.38 eV.", "Some polarisation reaches 1 per μm at 4.62 eV, and at 4.99 eV all of them do, a spread of 0.37 eV. The first polarisation lies perpendicular to the bc plane and the last at 9° from c, 82° apart.", "Up to 11 eV, the mean ε₂, smoothed by 0.1 eV, has peaks of 5.5 at 6.5 eV, 5.2 at 7.2 eV, 2.4 at 9.2 eV and 2.2 at 10.0 eV.", "Spin–orbit coupling, which is left out, narrows the least direct gap by 0.18 eV, and may move the onsets by as much."]}, "run_times": {"this_property": ["HSE06 single point with band energies (8 atoms, 16 k-points, bands at 2 k-points): 8 s on 16 vCPUs (AMD EPYC).", "r²SCAN+rVV10 single point with independent-particle optics (8 atoms, 54 k-points, 85 bands, k·p interpolation between the k-points): 46 s on 4 vCPUs (Intel Xeon).", "r²SCAN+rVV10 single point with independent-particle optics (8 atoms, 54 k-points, 1 k-point for the optics, 23 empty bands): 54 s on 4 vCPUs (Intel Xeon).", "Together these used 8.8 vCPU-minutes."]}}